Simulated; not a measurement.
{"formula": "CsPBr3", "space_group": "P-1", "property": "relaxed structure and formation energy", "method": {"name": "r²SCAN+rVV10", "program": "dft"}, "notes": ["DFT took every step of the relaxation. No distortion of lower symmetry was looked for, except any that an order of spins or orbitals brings, so the crystal may be unstable against one.", "The hull is built from a list of measured and predicted phases of these elements, in the same method. Most of those were relaxed by a learned potential and then loosely by DFT, which in a few left the potential's cell as it was.", "A label such as Br1 counts that element's sites, in the structure's order.", "The formation energy is relative to bcc Cs, black P (measured enthalpies usually start from red P or else from white P, which lies higher) and solid Br₂.", "Our list of phases has no other structure of this formula, so none was compared.", "The gap of a halide in r²SCAN+rVV10 is typically 25 to 35% too narrow, by our tests."], "caution": "Some of these results are doubtful; see the notes after them.", "structure": {"cell": {"a": 6.193, "b": 6.975, "c": 8.699, "alpha": 68.42, "beta": 91.19, "gamma": 89.93}, "sites": [["Cs", "2i", 0.256, 0.1723, 0.1494], ["P", "2i", 0.1821, 0.5106, 0.4909], ["Br", "2i", 0.2283, 0.1635, 0.6096], ["Br", "2i", 0.2293, 0.6056, 0.7117], ["Br", "2i", 0.2519, 0.7235, 1.0515]], "relaxed_in": "r²SCAN+rVV10", "before_relaxation": {"source": "a calculated one from the Alexandria database", "space_group": "P-1", "cell": {"a": 7.157, "b": 7.351, "c": 9.171, "alpha": 66.94, "beta": 83.69, "gamma": 89.98}, "sites": [["Cs", "2i", 0.2389, 0.2208, 0.0586], ["P", "2i", 0.1579, 0.5136, 0.4725], ["Br", "2i", 0.2015, 0.194, 0.6337], ["Br", "2i", 0.2021, 0.6633, 0.6425], ["Br", "2i", 0.2577, 0.7612, 0.9778]]}}, "values": {"formation_energy_eV_per_atom": -0.988, "energy_above_hull_meV_per_atom": 78, "cohesive_energy_eV_per_atom": 2.74, "band_gap_eV": 1.91, "gap_is_direct": true, "least_direct_gap_eV": 1.91, "density_g_per_cm3": 3.84, "volume_Å3_per_atom": 34.93, "magnetic_order": "none", "dimensions_of_bonding": 3, "is_polar": false, "nearest_neighbours_Å": {"P–Br": 2.26, "Br–Br": 3.35, "Cs–Br": 3.49}, "neighbours": {"Cs": "10 Br at 3.49 to 4.02 Å [1 more Br at 4.72 Å]", "P": "2 Br at 2.26 and 2.27 Å and 1 P at 2.27 Å", "Br1": "1 P at 2.27 Å and 3 Cs (1 at 3.94, 1 at 3.99 and 1 at 4.02 Å)", "Br2": "1 P at 2.26 Å and 3 Cs (1 at 3.80, 1 at 3.89 and 1 at 3.90 Å)", "Br3": "1 Br at 3.35 Å and 4 Cs at 3.49 to 3.62 Å"}, "shortest_distances_of_other_pairs_Å": {"Cs–P": 4.45}, "lowest_mixture_of_other_formulas": [{"formula": "Cs3P2Br9", "space_group": "P-3m1", "share_of_atoms": 0.933, "formation_energy_eV_per_atom": -1.142, "structure_is_by_analogy": true}, {"formula": "P", "share_of_atoms": 0.067}], "energy_above_that_mixture_meV_per_atom": 78}, "notes_on_the_results": {"notes": ["The crystal's relaxation moved far from the starting structure.", "No moments survive from a start with parallel spins.", "The band gap is direct, at the zone-boundary point k = (0.5, 0, −0.5). Here k is in the reciprocal axes of the conventional cell."], "on_the_method": {"known_error": "On compounds with a large volume per atom in our tests, it missed measured formation enthalpies by 0.06 eV per atom and volumes by 1.7% on average. Its competing phases and elements may have used any of our builds. Put on one zero, their energies agreed within 0.13 meV per atom in nine of ten, but about one magnetic run in fifty ended in another state."}}, "run_times": {"relaxation_and_ground_state": ["The learned potential PET-MAD, first guess at the structure, which DFT may not use (10 atoms): 16 s on 4 vCPUs (AMD EPYC).", "r²SCAN+rVV10 single point, 4 runs (10 atoms): from 5 s to 14 s (both of those: 120 k-points) on 16 vCPUs, summing to 35 s.", "r²SCAN+rVV10 relaxation, 5 runs (10 atoms): from 5 s (36 k-points, 2 steps) to 38 s (32 k-points, 16 steps) on 16 vCPUs (Intel Xeon), summing to 95 s.", "r²SCAN+rVV10 single point with band energies, 2 runs (10 atoms, 36 k-points): 7 s (bands at 48 k-points) and 12 s (bands at 114 k-points) on 16 vCPUs (Intel Xeon).", "r²SCAN+rVV10 single point with band energies (10 atoms, 36 k-points, bands at 15 k-points): 23 s on 4 vCPUs (Intel Xeon).", "Together these used 42 vCPU-minutes."]}}